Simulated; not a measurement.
{"formula": "LiGaBr4", "space_group": "P2_1/c", "property": "surface energy and band edges", "of": {"face": "(0 1 0)", "termination": "2 Br (out of GaBr3), with GaBr (out of GaBr3) at 0.97 Å, Br at 1.21 Å, Li at 2.14 Å, Li at 2.26 Å, Br at 3.19 Å and GaBr3 at 3.40 Å beneath it as cut"}, "method": {"name": "r²SCAN+rVV10 on a slab, with HSE06 for the band edges that are marked so", "program": "dft", "known_error": "In our tests on ten faces, ionisation energies were on average 0.4 eV off in HSE06 and 0.8 in r²SCAN, and up to 1.1 and 1.7 too low (MgO), and seven faces' affinities 0.3 and 0.4 eV off on average, and up to 0.9 and 1.2; the surface energy is untested."}, "notes": ["The cut isn't flat, but goes round some atoms.", "The cut breaks 2.0 Li–Br (2.79 Å) bonds per nm², for the two new faces together.", "The slab is bare and stoichiometric. A learned potential (PET-OMat) chose its cut and starting positions, from which r²SCAN+rVV10 relaxed it, with its middle held. A reconstruction may have been missed.", "The remaining notes are on the crystal's structure and ground state.", "The gap of a halide in r²SCAN+rVV10 is typically 25 to 35% too narrow, by our tests."], "structure": {"cell": {"a": 7.38, "b": 6.736, "c": 13.48, "beta": 92.85}, "sites": [["Li", "4e", 0.1482, 0.0088, 0.3733], ["Ga", "4e", 0.2984, 0.1772, 0.5998], ["Br", "4e", 0.0632, 0.1745, 0.187], ["Br", "4e", 0.1892, 0.6474, 0.067], ["Br", "4e", 0.3122, 0.1726, 0.945], ["Br", "4e", 0.4315, 0.6867, 0.8052]], "relaxed_in": "r²SCAN+rVV10", "starting_structure": "a calculated one from the Materials Project", "slab": {"atoms": 72, "thickness_A": 20.2, "surface_cell": {"a": 7.38, "b": 13.48, "gamma": 92.8}}}, "values": {"surface_energy_J_per_m2": 0.13, "ionisation_energy_eV": 7.56, "electron_affinity_eV": 3.59, "ionisation_energy_hse06_eV": 8.04, "electron_affinity_hse06_eV": 3.32, "gap_at_face_eV": 3.98, "tensile_surface_stress_averaged_over_directions_N_per_m": 0.0, "outer_atoms_move_out_from_slab_middle_A": {"Br": -0.05}}, "ground_state": {"method": "r²SCAN+rVV10", "program": "dft", "energy_above_hull_meV_per_atom": 0, "magnetic_order": "none"}, "notes_on_the_results": {"notes": ["Another cut of this face gives 0.19 J/m²."]}, "run_times": {"this_property": ["The learned potential PET-OMat, first guess at the structure, which DFT may not use (24 atoms): 10 s on 4 vCPUs (AMD EPYC).", "The learned potential PET-OMat, screening and relaxations of candidate slabs, 5 runs: from 5 s (at most 128 atoms) to 6.5 min (at most 128 atoms, 13 faces) on 16 vCPUs (AMD EPYC), summing to 13 min.", "r²SCAN+rVV10 relaxation in a fixed cell, 8 runs (cell with vacuum): from 15 s (24 atoms, 9 k-points, 5 steps) to 3.7 min (216 atoms, 2 k-points, 5 steps) on 16 vCPUs (AMD EPYC), summing to 9.8 min.", "r²SCAN+rVV10 single point, 12 runs: from 9 s (24 atoms, 26 k-points) to 87 s (216 atoms, 2 k-points, cell with vacuum) on 16 vCPUs, summing to 6.2 min.", "r²SCAN+rVV10 single point, 3 runs (24 atoms): from 17 s (18 k-points) to 26 s (9 k-points, cell with vacuum) on 4 vCPUs (AMD EPYC), summing to 62 s.", "r²SCAN+rVV10 single point with band energies, 4 runs (cell with vacuum): from 57 s (48 atoms, 9 k-points, bands at 16 k-points) to 8.2 min (216 atoms, 2 k-points, bands at 10 k-points) on 16 vCPUs, summing to 12 min.", "r²SCAN+rVV10 single point with band energies, 2 runs (24 atoms, bands at 1 k-point): 11 s (8 k-points) and 13 s (12 k-points) on 4 vCPUs (AMD EPYC).", "HSE06 single point with band energies (24 atoms, 8 k-points, bands at 1 k-point): 19 s on 16 vCPUs (AMD EPYC).", "HSE06 single point, 4 runs (cell with vacuum): from 31 s (24 atoms, 4 k-points) to 4.7 min (144 atoms, 1 k-point) on 16 vCPUs, summing to 6.8 min.", "Together these used 13 vCPU-hours.", "These runs were for 4 cuts of its faces together."]}}